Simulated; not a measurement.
{"material": "amorphous Ge₃₇Ti₃₆Si₂₇ oxide", "family": "optical oxide films and glasses", "design": {"base": "Ge", "second": "Si", "second_percent": 27, "third": "Ti", "third_percent": 36, "fourth": null, "fourth_percent": 0}, "nominal_atomic_percent": {"Ge": 12.33, "O": 66.67, "Si": 9.0, "Ti": 12.0}, "method": "One cell of this glass, which learned potentials quenched from the melt and DFT then relaxed. One cell's values scatter about the glass's. Springs kept the hot anions from pairing. So fast a quench leaves more disorder than a real glass has, and the composition may really crystallise or unmix. VASP then calculated the cells in r²SCAN+rVV10 at one k-point, without spin. A cell counts as relaxed if no force is over 0.15 eV/Å. A learned potential proposes how the ions follow a strain or a field, and directions in which it slides are pinned. That can leave one cell's modulus a fifth too high. The moduli are Voigt's averages, an upper bound. Neighbours are counted within 1.32 times the cation's usual distance to its three nearest anions, and their means are over the cations. The mean bond length averages each kind of bond's median. The formation energy is from the elements' crystals and molecules, whose runs had their own cutoff and k-meshes, with no correction. The electrons' responses are plain r²SCAN's. The spectrum is of independent electrons on a finer mesh, with the empty bands raised by HSE06's shift. Tauc's line is fitted where α is 30,000 to 200,000 per cm, and no gap is given where it ends well below the cells' lowest transitions. The index is at 633 nm, from ε∞ in a finite field, with that spectrum's dispersion.", "check_against_measurements": {"summary": "Against measurements on dense films and bulk glasses of oxides and oxynitrides, this method's mean error, and its root-mean-square error in a change, were: density 1% low and 5% (45 cases); Young's modulus 18% low and 21% (29 cases); index 1% high and 3% (34 cases); dielectric constant κ 3% low and 37% (76 cases); Tauc gap 13% low and 23% (31 cases, and 1 with no value). Over amorphous materials of all sorts, they were 1% high and 2% for 50 bond lengths, and 1% high and 13% for 53 coordination numbers. No formation energy or thermal conductivity was compared.", "properties": {"density": {"bar": "met", "least_change_taken_as_resolved": "12%"}, "Young's modulus": {"bar": "missed, with an error in a change of 21% (23% among films), against a bar of 11% and 64% for predicting no change", "least_change_taken_as_resolved": "26%"}, "refractive index": {"bar": "missed, with an error in a change of 4.1% among films, against a bar of 3.5% and 19% for predicting no change", "least_change_taken_as_resolved": "7%"}, "dielectric constant κ": {"bar": "missed, with an error in a change of 37% (45% among films), against a bar of 15% and 90% for predicting no change", "least_change_taken_as_resolved": "57%"}, "Tauc gap": {"bar": "missed, with an error in a change of 23%, against a bar of 9% and 39% for predicting no change", "least_change_taken_as_resolved": "26%"}, "mean bond length": {"bar": "missed, with an error in a change of 2.7% among films, against a bar of 2% and 22% for predicting no change", "least_change_taken_as_resolved": "4%"}, "mean coordination number": {"bar": "missed, with an error in a change of 13% (15% among films), against a bar of 10% and 69% for predicting no change", "least_change_taken_as_resolved": "17%"}}}, "atoms_in_the_cell": {"Ge": 12, "O": 66, "Si": 9, "Ti": 12}, "density_g_per_cm3": 3.393, "youngs_modulus_gpa": 61.28, "mean_coordination": 4.303, "mean_bond_length_angstrom": 1.759, "formation_energy_ev_per_atom": -2.596, "static_dielectric_constant": 8.248, "refractive_index": 1.821, "tauc_gap_ev": 4.713, "bulk_modulus_gpa": 48.691, "shear_modulus_gpa": 23.747, "electronic_dielectric_constant": 3.204, "hse06_gap_between_levels_at_gamma_ev": 4.671, "failures": [], "structure_from_the_learned_potential": {"cubic_cell_side_angstrom": 11.061, "positions_angstrom": {"Ge": [[9.789, 5.802, 6.614], [2.288, 7.96, 4.326], [6.782, 10.077, 1.79], [7.546, 1.905, 1.142], [0.101, 5.948, 1.416], [2.247, 7.301, 10.977], [7.746, 5.103, 3.3], [6.243, 2.469, 4.047], [1.491, 5.318, 5.706], [3.782, 0.503, 8.756], [9.61, 6.49, 9.617], [4.005, 9.711, 0.263]], "O": [[5.054, 1.639, 8.294], [4.578, 10.697, 5.024], [1.301, 6.53, 4.434], [1.666, 9.547, 4.311], [9.002, 9.036, 3.992], [6.783, 4.091, 4.321], [9.743, 10.05, 7.829], [9.076, 2.361, 1.86], [1.06, 8.425, 10.327], [6.994, 2.48, 10.67], [6.666, 3.562, 8.345], [2.751, 5.786, 10.266], [3.888, 7.986, 10.98], [4.507, 5.486, 4.764], [2.289, 3.402, 0.155], [4.583, 10.528, 9.908], [5.493, 6.537, 2.155], [0.356, 4.332, 1.956], [8.252, 5.421, 9.48], [4.553, 4.464, 0.877], [1.6, 6.866, 1.492], [6.521, 8.559, 9.376], [7.591, 0.171, 0.811], [2.617, 1.342, 9.709], [0.006, 2.415, 4.287], [7.322, 6.632, 4.031], [6.685, 10.65, 3.427], [10.6, 9.743, 1.477], [9.103, 1.078, 9.935], [8.28, 4.984, 6.891], [3.662, 7.773, 3.316], [5.962, 8.41, 4.759], [0.893, 1.186, 0.686], [0.292, 2.548, 9.598], [3.099, 10.762, 7.402], [4.54, 3.817, 6.807], [7.768, 8.659, 1.558], [4.184, 3.883, 9.393], [3.786, 7.768, 8.402], [10.702, 5.848, 10.781], [7.252, 4.827, 1.609], [6.069, 6.088, 8.036], [4.553, 2.695, 4.441], [9.345, 4.55, 3.623], [5.102, 9.824, 1.56], [7.934, 8.022, 7.116], [9.918, 6.874, 2.2], [3.154, 8.327, 5.916], [11.003, 4.665, 6.113], [7.147, 1.602, 5.279], [5.953, 6.174, 10.664], [1.711, 0.76, 5.227], [2.441, 3.964, 5.218], [9.579, 7.013, 5.412], [10.468, 6.52, 8.083], [1.266, 8.558, 7.619], [6.284, 2.086, 2.359], [0.3, 1.674, 7.07], [2.238, 6.122, 7.067], [7.304, 10.992, 8.215], [9.848, 0.481, 5.404], [9.359, 8.264, 9.648], [0.356, 10.746, 9.573], [7.296, 10.094, 5.811], [8.835, 1.881, 7.633], [2.462, 10.078, 0.94]], "Si": [[7.315, 5.078, 8.185], [2.617, 7.678, 7.331], [1.515, 2.144, 10.585], [3.457, 4.395, 10.739], [5.045, 3.264, 8.208], [6.029, 10.041, 4.77], [0.208, 1.338, 5.486], [4.064, 3.997, 5.276], [5.842, 5.459, 1.022]], "Ti": [[11.013, 9.095, 8.74], [0.784, 10.437, 0.387], [7.642, 1.551, 9.12], [10.498, 1.274, 8.637], [7.983, 9.206, 8.415], [8.275, 0.613, 6.283], [5.342, 7.236, 9.303], [5.168, 6.914, 3.853], [10.299, 3.227, 2.879], [9.421, 8.616, 2.304], [8.074, 8.033, 5.201], [2.833, 10.476, 5.58]]}}, "structure_relaxed_by_dft": {"cubic_cell_side_angstrom": 11.047, "positions_angstrom": {"Ge": [[9.76, 5.572, 6.549], [2.296, 7.923, 4.337], [6.8, 10.089, 1.954], [7.567, 1.854, 1.156], [0.098, 6.011, 1.393], [2.242, 7.408, 10.965], [7.782, 5.02, 3.221], [6.276, 2.379, 4.079], [1.478, 5.233, 5.652], [3.682, 0.486, 8.768], [9.593, 6.462, 9.502], [4.006, 9.8, 0.335]], "O": [[4.871, 1.65, 8.204], [4.622, 10.586, 5.247], [1.346, 6.456, 4.374], [1.651, 9.515, 4.347], [9.063, 8.983, 4.047], [6.883, 3.988, 4.281], [9.659, 10.144, 7.731], [9.079, 2.479, 1.769], [1.084, 8.572, 10.295], [6.848, 2.328, 10.701], [6.587, 3.542, 8.383], [2.687, 5.843, 10.307], [3.892, 8.067, 11.046], [4.544, 5.429, 4.671], [2.326, 3.416, 0.2], [4.56, 10.525, 9.896], [5.504, 6.602, 2.133], [0.412, 4.382, 1.875], [8.199, 5.414, 9.419], [4.58, 4.543, 0.81], [1.554, 7.001, 1.496], [6.478, 8.606, 9.078], [7.814, 0.112, 1.05], [2.549, 1.288, 9.793], [0.086, 2.398, 4.193], [7.341, 6.544, 3.965], [6.721, 10.532, 3.641], [10.586, 9.731, 1.45], [9.127, 1.254, 9.943], [8.188, 4.868, 6.823], [3.727, 7.835, 3.383], [6.042, 8.3, 4.906], [0.791, 1.263, 0.706], [0.344, 2.68, 9.571], [2.919, 10.667, 7.482], [4.555, 3.869, 6.764], [7.7, 8.612, 1.669], [4.097, 3.938, 9.337], [3.643, 7.705, 8.47], [10.674, 5.952, 10.743], [7.238, 4.831, 1.534], [6.009, 6.075, 7.983], [4.586, 2.637, 4.443], [9.406, 4.531, 3.556], [5.113, 10.056, 1.61], [8.041, 7.816, 7.016], [9.866, 6.88, 2.198], [3.089, 8.271, 5.973], [11.002, 4.474, 6.012], [7.115, 1.525, 5.363], [5.976, 6.318, 10.626], [1.757, 0.758, 5.223], [2.465, 3.905, 5.157], [9.647, 6.781, 5.313], [10.47, 6.208, 8.019], [1.117, 8.441, 7.623], [6.316, 1.946, 2.401], [0.343, 1.709, 7.044], [2.179, 6.038, 7.042], [7.289, 0.08, 8.265], [9.867, 0.541, 5.377], [9.359, 8.246, 9.427], [0.278, 10.833, 9.548], [7.307, 10.022, 6.107], [8.864, 1.983, 7.602], [2.446, 10.178, 0.985]], "Si": [[7.253, 5.051, 8.136], [2.502, 7.6, 7.355], [1.493, 2.201, 10.619], [3.429, 4.454, 10.717], [4.956, 3.266, 8.177], [6.075, 9.93, 4.998], [0.257, 1.373, 5.447], [4.083, 3.962, 5.226], [5.852, 5.546, 0.98]], "Ti": [[10.933, 9.196, 8.715], [0.767, 10.483, 0.385], [7.639, 1.651, 9.109], [10.515, 1.403, 8.638], [7.9, 9.236, 8.09], [8.349, 0.65, 6.353], [5.314, 7.265, 9.215], [5.211, 6.9, 3.856], [10.37, 3.231, 2.784], [9.401, 8.624, 2.314], [8.179, 7.827, 5.139], [2.817, 10.426, 5.631]]}}, "run_times": ["melt and quench on the learned potential PET-MAD-S 1.6 (with VASP's single points, to correct its pressure), 6 runs (99 to 102 atoms): 8,886 to 21,614 s each on 4 vCPUs (AMD EPYC).", "r²SCAN+rVV10 relaxation in VASP, 6 runs (99 to 102 atoms): 989 to 3,171 s each on 16 vCPUs (AMD EPYC, Intel Xeon).", "r²SCAN response to a field in VASP, 4 runs (99 to 102 atoms): 1,219 to 4,459 s each on 16 vCPUs (AMD EPYC, Intel Xeon).", "r²SCAN+rVV10 force constants in VASP, 4 runs (99 to 102 atoms): 1,386 to 1,780 s each on 16 vCPUs (AMD EPYC, Intel Xeon).", "r²SCAN+rVV10 elastic constants in VASP, 6 runs (99 to 102 atoms): 1,674 to 2,663 s each on 16 vCPUs (AMD EPYC, Intel Xeon).", "HSE06 levels in VASP, 4 runs (99 to 102 atoms): 219 to 382 s each on 16 vCPUs (AMD EPYC, Intel Xeon).", "r²SCAN optical spectrum in VASP, 4 runs (99 to 102 atoms): 882 to 1,231 s each on 16 vCPUs (AMD EPYC).", "r²SCAN response to a field in VASP (again, by damped steps, as the Born charges had missed their sum rule) (99 atoms): 1,988 s on 16 vCPUs (Intel Xeon)."]}